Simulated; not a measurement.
{"formula": "HfF4", "space_group": "C2/c", "property": "band gap", "method": {"name": "HSE06, without phonons or spin–orbit coupling, but for the values that name the coupling", "program": "dft"}, "notes": ["HSE06's band edges were sought on its k-mesh, at points where the ground state's bands lie at or near their edges, and where its own levels pointed to a narrower gap. So a place that symmetry doesn't fix is usually taken from those bands, and is only rough.", "The change that spin–orbit coupling makes to the gap is from HSE06 made self-consistent with it.", "Coordinates of k are in the reciprocal axes of the conventional cell.", "The remaining notes are on the crystal's structure and ground state.", "A real form can lie above another if it is made at high pressure or temperature. DFT can also misrank two forms, as r²SCAN puts rutile above anatase, and hcp Co above bcc."], "values": {"band_gap_eV": 7.79, "gap_type": "indirect", "valence_top_at": "near k = (0.64, 0, −0.65)", "conduction_bottom_at": "Γ", "least_direct_gap_eV": 7.9, "least_direct_gap_at": "Γ", "band_gap_with_spin_orbit_eV": 7.78, "least_direct_gap_with_spin_orbit_eV": 7.88}, "structure": {"cell": {"a": 11.754, "b": 9.912, "c": 7.68, "beta": 126.14}, "sites": [["Hf", "4e", 0, 0.2142, 0.25], ["Hf", "8f", 0.2054, 0.4287, 0.8333], ["F", "4c", 0.25, 0.25, 0], ["F", "4e", 0, 0.6072, 0.25], ["F", "8f", 0.1094, 0.2921, 0.5751], ["F", "8f", 0.1171, 0.0536, 0.4555], ["F", "8f", 0.1183, 0.3796, 0.2826], ["F", "8f", 0.1233, 0.1535, 0.1504], ["F", "8f", 0.212, 0.4706, 0.1063]], "relaxed_in": "r²SCAN", "starting_structure": "a measured one from the Crystallography Open Database"}, "ground_state": {"method": "r²SCAN", "program": "dft", "energy_above_hull_meV_per_atom": 6, "band_gap_eV": 6.15, "band_gap_with_spin_orbit_eV": 6.14, "magnetic_order": "none"}, "notes_on_the_results": {"notes": ["The remaining notes are on the crystal's structure and ground state.", "The crystal lies 6 meV per atom above another structure of this formula, one built by analogy with a form of ZrF₄, in space group P4_2/m."], "on_the_method": {"known_error": "In our tests on 19 halides to which it gave over 6 eV, HSE06 was 2 eV narrower than the measured gap on average."}}, "run_times": {"this_property": ["HSE06 single point with band energies, 2 runs (30 atoms): 19 s (12 k-points, bands at 1 k-point) and 34 s (18 k-points, bands at 5 k-points) on 16 vCPUs (AMD EPYC).", "HSE06+SOC single point with band energies (30 atoms, 12 k-points, bands at 1 k-point): 2.8 min on 32 vCPUs (AMD EPYC).", "Together these used 1.7 vCPU-hours."]}}